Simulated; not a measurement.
{"material": "amorphous SiO₂/largely crystalline HfO₂ with an oxide layer of 75% Mg and 25% La", "family": "dipole layers between amorphous silica and largely crystalline hafnia", "design": {"dopant": "La", "codopant": "Mg", "share": 75}, "added_cations_1e14_per_cm2": {"La": 1.81, "Mg": 5.44}, "method": "Learned potentials made this structure. NEP89 quenched the two films, and PET-MAD relaxed them, and then, with every mass set to 25 u, melted the middle of the stack at 5000 K, held it at 3200 K for 4.5 ps, cooled it to 1400 K in 9 ps and then to 100 K, and relaxed it. r²SCAN at 500 eV (PAW, Γ point, dipole correction) then relaxed it for up to 12 steps, towards 0.12 eV/Å. Atoms tagged 0 stayed where the potentials put them, and those tagged 2 moved as one body. The undoped stacks' and crystalline oxides' values were calculated beforehand in the DFT code, with the same PAW files. A threshold shift is the vacuum step of a blank, which is the same stack with a layer of HfO₂, less this stack's.", "check_against_measurements": "This method missed its check: for six elements, differences between mean shifts were 0.32 V off, where 0.25 was allowed and predicting no change gives 0.44. That supports a large change's direction, and not its size. The other quantities are unchecked.", "limits": "There is no silicon channel, gate metal or fixed charge, and the layer was put at the interface by hand. The potentials have no explicit long-range electrostatics. PET-MAD's energies favour large dipoles more than r²SCAN's do, so it probably exaggerates differences between layers. The slab's free faces can set its gap. The melt's height is fixed by an assumed volume for each oxide, which the added thickness mostly repeats.", "note": "This is one small glass. Its step scatters from glass to glass by 0.6 to 1.2 V, depending on the layer, so only the mean of many is a prediction. A state's shares are as the DFT code divides it among the atoms, and another division would give other shares.", "zero_of_the_shifts": "The blank only adds HfO₂ to HfO₂, which should shift nothing, yet its vacuum step lies 0.26 ± 0.05 V from that of the stack with no layer, for an unknown cause. So the zero of these shifts is unsure by about that much, and those from the blank were mostly more negative than the measured ones.", "threshold_shift_of_all_cells_V": {"mean": -0.414, "standard_error": 0.083, "cells": 127, "mean_from_the_stack_with_no_layer": -0.152}, "r2SCAN": {"vacuum_step_hafnia_less_silica_eV": -0.143, "slab_gap_eV": 3.928, "highest_filled_state_shares": {"Si": 0.0, "O": 0.96, "Hf": 0.04, "Mg": 0.0, "La": 0.0}, "lowest_empty_state_shares": {"Si": 0.26, "O": 0.67, "Hf": 0.01, "Mg": 0.06, "La": 0.01}, "threshold_shift_V": -1.774, "largest_force_left_eV_per_angstrom": 0.117, "dopants": {"La": {"effective_coordination_number": 5.66, "oxygen_bond_angstrom": 2.433, "share_of_its_oxygens_on_Si": 0.31, "share_of_its_oxygens_on_Hf": 0.85}, "Mg": {"effective_coordination_number": 4.01, "oxygen_bond_angstrom": 2.0, "share_of_its_oxygens_on_Si": 0.57, "share_of_its_oxygens_on_Hf": 0.62}}, "Si_O_Si_bridges": 41, "oxygens_on_one_Si": 15, "O_O_bonds": 0}, "structure_from_the_learned_potentials": {"cell_angstrom": [10.5, 10.5, 28.0], "elements": "Si Si O O Si O Si O O O O O Si O O O Si O O O O Si O O Si O O O O O Si O O O O O O Si O O Si O O O Si O O O O O O Si O Si O O O Si O Si Si O Si Si Si Si Si O Si O Si O O O O Hf O Hf O O Hf O O Hf Hf Hf O Hf Hf O Hf O O O O O O O O Hf Hf O O O Hf Hf O Hf O O O O O Hf O O Hf Hf O O O Hf O O O O O Hf O O O Hf Hf O O O O Hf Hf Hf O O O O Mg La O O La O O O Mg O Mg O O Mg Mg Mg O", "tags": "11101100101010010100111100111001100011101110011100100000011110100000011022212222111112112111122221212221221222112112221111211121112221221121212111111111111111111", "positions_angstrom": [[9.976, 8.721, 13.854], [2.946, 5.214, 15.812], [9.65, 8.214, 9.484], [8.092, 8.083, 7.575], [0.026, 2.023, 8.583], [10.118, 5.505, 12.682], [3.524, 4.917, 7.601], [3.116, 3.634, 6.656], [1.411, 9.678, 9.917], [4.098, 6.416, 5.109], [4.559, 3.314, 11.449], [0.769, 2.7, 5.68], [10.264, 9.719, 9.569], [2.774, 8.664, 6.079], [2.64, 6.227, 7.242], [7.714, 1.472, 9.496], [5.498, 5.743, 5.741], [1.312, 4.104, 14.25], [1.29, 6.825, 5.153], [4.812, 10.078, 5.673], [3.701, 8.198, 9.882], [4.828, 3.553, 9.923], [1.501, 5.752, 16.354], [3.56, 0.15, 10.821], [6.309, 0.128, 5.867], [5.06, 5.32, 7.248], [5.785, 9.298, 10.978], [4.949, 6.959, 11.924], [3.652, 4.408, 9.139], [6.863, 2.955, 7.31], [2.055, 2.389, 6.636], [5.203, 2.163, 9.092], [8.723, 9.576, 14.472], [10.346, 6.828, 7.494], [1.585, 2.335, 8.194], [8.13, 5.674, 8.588], [4.285, 8.929, 17.187], [8.792, 1.567, 10.71], [4.355, 9.612, 13.221], [6.619, 6.899, 5.685], [4.881, 0.409, 14.13], [10.213, 0.383, 8.392], [9.323, 7.96, 12.528], [3.594, 10.123, 8.108], [2.75, 7.057, 5.848], [6.29, 4.36, 9.918], [6.117, 7.02, 9.602], [7.807, 6.353, 13.855], [6.418, 1.572, 5.108], [9.166, 7.465, 5.253], [8.213, 2.221, 12.041], [3.431, 10.082, 6.502], [10.021, 4.987, 5.743], [7.791, 7.989, 5.968], [2.642, 0.963, 6.138], [6.151, 4.342, 5.134], [6.517, 0.387, 7.452], [5.136, 7.823, 10.595], [9.596, 0.051, 10.867], [3.055, 9.661, 9.587], [4.832, 10.307, 11.808], [9.66, 3.036, 7.663], [7.083, 5.735, 9.872], [9.029, 7.041, 8.414], [10.364, 6.546, 5.883], [6.956, 3.012, 5.677], [6.589, 1.735, 8.338], [8.534, 3.008, 5.281], [9.867, 3.431, 6.088], [3.292, 3.631, 15.951], [8.807, 6.429, 12.558], [7.341, 9.453, 5.414], [5.967, 7.231, 22.886], [8.36, 8.98, 20.879], [3.16, 0.23, 22.834], [5.139, 6.225, 13.736], [5.638, 1.981, 21.075], [9.776, 0.227, 21.364], [5.967, 0.231, 22.886], [3.11, 8.982, 20.877], [7.712, 4.82, 15.297], [5.582, 1.034, 12.648], [6.756, 3.119, 15.972], [0.346, 1.157, 17.758], [5.29, 3.746, 17.246], [7.111, 8.98, 22.464], [9.577, 7.05, 19.072], [3.279, 1.774, 18.756], [4.525, 7.231, 21.36], [5.708, 7.345, 15.22], [10.472, 7.291, 17.082], [9.68, 9.093, 17.286], [0.609, 1.339, 15.774], [5.638, 5.48, 21.074], [3.109, 1.982, 20.877], [0.718, 0.228, 22.89], [3.109, 5.484, 20.877], [0.903, 1.92, 12.943], [8.408, 3.732, 22.838], [5.538, 7.294, 17.466], [1.863, 5.478, 22.464], [5.967, 3.732, 22.888], [0.388, 8.979, 21.076], [0.742, 9.524, 13.364], [7.112, 5.48, 22.465], [1.863, 1.978, 22.464], [3.673, 1.32, 14.546], [7.112, 1.98, 22.465], [0.717, 3.729, 22.892], [3.158, 3.731, 22.832], [4.28, 7.254, 19.208], [1.622, 7.574, 18.252], [8.359, 1.982, 20.88], [1.918, 2.307, 14.644], [4.306, 0.103, 19.327], [3.159, 7.231, 22.836], [9.775, 7.228, 21.365], [4.526, 3.732, 21.36], [7.07, 0.317, 18.662], [4.044, 3.713, 19.094], [6.763, 3.67, 18.756], [8.122, 5.471, 18.675], [0.387, 5.479, 21.078], [7.948, 6.011, 11.212], [1.997, 0.115, 18.224], [7.025, 7.23, 18.932], [0.387, 1.979, 21.079], [3.066, 8.908, 18.734], [9.362, 3.801, 19.27], [9.087, 5.729, 16.818], [0.719, 7.228, 22.889], [1.864, 8.977, 22.463], [9.775, 3.728, 21.365], [9.617, 0.37, 19.271], [8.408, 7.231, 22.839], [8.408, 0.229, 22.837], [1.494, 2.699, 18.3], [8.195, 9.067, 18.662], [4.527, 0.232, 21.361], [7.991, 2.097, 18.881], [5.638, 8.982, 21.074], [6.589, 5.484, 17.049], [8.359, 5.483, 20.879], [6.047, 4.486, 13.836], [5.589, 10.489, 17.324], [8.521, 1.421, 15.039], [4.727, 1.802, 17.384], [6.923, 8.827, 17.06], [2.18, 5.226, 18.768], [10.488, 7.57, 14.956], [3.25, 5.963, 14.392], [6.056, 0.099, 15.173], [0.954, 0.274, 12.025], [4.05, 5.672, 16.991], [7.056, 8.781, 15.121], [8.963, 3.583, 14.461], [10.117, 2.391, 10.119], [0.919, 5.973, 14.198], [6.19, 3.013, 12.445], [10.313, 3.586, 12.994], [8.998, 1.904, 17.192]]}, "structure_after_r2SCAN": {"cell_angstrom": [10.5, 10.5, 28.0], "elements": "Si Si O O Si O Si O O O O O Si O O O Si O O O O Si O O Si O O O O O Si O O O O O O Si O O Si O O O Si O O O O O O Si O Si O O O Si O Si Si O Si Si Si Si Si O Si O Si O O O O Hf O Hf O O Hf O O Hf Hf Hf O Hf Hf O Hf O O O O O O O O Hf Hf O O O Hf Hf O Hf O O O O O Hf O O Hf Hf O O O Hf O O O O O Hf O O O Hf Hf O O O O Hf Hf Hf O O O O Mg La O O La O O O Mg O Mg O O Mg Mg Mg O", "tags": "11101100101010010100111100111001100011101110011100100000011110100000011022212222111112112111122221212221221222112112221111211121112221221121212111111111111111111", "positions_angstrom": [[9.743, 8.322, 13.932], [2.401, 4.461, 15.581], [9.651, 8.183, 9.475], [8.092, 8.083, 7.575], [0.025, 2.01, 8.579], [9.965, 5.065, 12.66], [3.524, 4.917, 7.601], [3.116, 3.634, 6.656], [1.404, 9.597, 9.876], [4.098, 6.416, 5.109], [4.52, 3.142, 11.379], [0.769, 2.7, 5.68], [10.274, 9.681, 9.502], [2.774, 8.664, 6.079], [2.64, 6.227, 7.242], [7.697, 1.427, 9.476], [5.498, 5.743, 5.741], [1.164, 3.666, 14.429], [1.29, 6.825, 5.153], [4.812, 10.078, 5.673], [3.657, 8.094, 9.797], [4.79, 3.465, 9.871], [1.115, 5.194, 16.33], [3.601, 0.032, 10.774], [6.309, 0.128, 5.867], [5.06, 5.32, 7.248], [5.754, 9.063, 10.994], [4.741, 6.69, 11.816], [3.629, 4.385, 9.13], [6.863, 2.955, 7.31], [2.055, 2.389, 6.636], [5.151, 2.096, 9.01], [8.398, 9.071, 14.468], [10.346, 6.828, 7.494], [1.585, 2.335, 8.194], [8.13, 5.674, 8.588], [3.802, 8.242, 17.092], [8.774, 1.468, 10.682], [4.182, 9.216, 13.089], [6.619, 6.899, 5.685], [4.608, -0.09, 14.166], [10.23, 0.365, 8.349], [9.266, 7.565, 12.53], [3.594, 10.123, 8.108], [2.75, 7.057, 5.848], [6.247, 4.243, 9.787], [6.061, 6.886, 9.565], [7.748, 5.945, 13.9], [6.418, 1.572, 5.108], [9.166, 7.465, 5.253], [8.143, 2.019, 12.03], [3.431, 10.082, 6.502], [10.021, 4.987, 5.743], [7.791, 7.989, 5.968], [2.642, 0.963, 6.138], [6.151, 4.342, 5.134], [6.517, 0.387, 7.452], [5.043, 7.627, 10.563], [9.566, -0.05, 10.807], [3.051, 9.582, 9.555], [4.769, 10.048, 11.806], [9.66, 3.036, 7.663], [7.04, 5.616, 9.831], [9.029, 7.041, 8.414], [10.364, 6.546, 5.883], [6.956, 3.012, 5.677], [6.589, 1.735, 8.338], [8.534, 3.008, 5.281], [9.867, 3.431, 6.088], [2.942, 2.921, 15.892], [8.69, 6.056, 12.583], [7.341, 9.453, 5.414], [5.537, 6.512, 22.801], [7.929, 8.261, 20.794], [2.729, -0.489, 22.748], [4.663, 5.801, 13.593], [5.208, 1.262, 20.99], [9.346, -0.492, 21.279], [5.536, -0.488, 22.801], [2.68, 8.263, 20.792], [7.335, 4.374, 15.216], [5.411, 0.727, 12.791], [6.3, 2.56, 15.671], [-0.074, 0.706, 17.806], [4.89, 3.092, 17.055], [6.681, 8.261, 22.378], [9.131, 6.345, 19.031], [2.912, 1.142, 18.675], [4.095, 6.512, 21.274], [5.375, 6.773, 15.068], [10.056, 6.638, 17.059], [9.122, 8.343, 17.202], [0.217, 0.866, 15.813], [5.208, 4.761, 20.989], [2.679, 1.263, 20.792], [0.287, -0.492, 22.804], [2.679, 4.765, 20.792], [0.665, 1.587, 12.942], [7.977, 3.012, 22.753], [5.057, 6.599, 17.388], [1.433, 4.759, 22.379], [5.536, 3.013, 22.803], [-0.042, 8.26, 20.991], [0.461, 9.253, 13.529], [6.682, 4.761, 22.38], [1.432, 1.259, 22.379], [3.282, 0.661, 14.533], [6.682, 1.26, 22.38], [0.287, 3.01, 22.807], [2.728, 3.011, 22.747], [3.785, 6.543, 19.083], [1.141, 6.985, 18.26], [7.929, 1.263, 20.795], [1.59, 1.704, 14.709], [3.874, -0.58, 19.224], [2.729, 6.512, 22.75], [9.345, 6.509, 21.28], [4.096, 3.012, 21.275], [6.614, -0.421, 18.674], [3.712, 3.042, 19.003], [6.364, 2.975, 18.569], [7.698, 4.764, 18.607], [-0.043, 4.759, 20.992], [7.832, 5.766, 11.217], [1.544, -0.455, 18.134], [6.552, 6.49, 18.872], [-0.044, 1.26, 20.994], [2.594, 8.292, 18.647], [8.932, 3.035, 19.175], [8.671, 5.104, 16.766], [0.289, 6.509, 22.804], [1.434, 8.258, 22.378], [9.345, 3.009, 21.28], [9.21, -0.301, 19.183], [7.978, 6.512, 22.754], [7.978, -0.49, 22.752], [1.165, 2.178, 18.284], [7.728, 8.326, 18.615], [4.096, -0.487, 21.276], [7.502, 1.364, 18.83], [5.207, 8.262, 20.988], [6.177, 4.843, 16.942], [7.929, 4.764, 20.794], [5.778, 4.212, 13.711], [5.145, 9.777, 17.325], [8.099, 0.941, 14.978], [4.374, 1.129, 17.294], [6.423, 8.132, 17.04], [1.925, 4.645, 18.627], [10.258, 7.129, 14.963], [2.823, 5.447, 14.277], [5.742, -0.49, 15.204], [0.704, -0.096, 12.121], [3.641, 4.971, 16.753], [6.784, 8.17, 15.136], [8.663, 3.137, 14.488], [10.074, 2.327, 10.108], [0.687, 5.593, 14.14], [6.025, 2.69, 12.489], [10.016, 3.175, 13.075], [8.499, 1.179, 17.13]]}, "run_times": ["melt and quench of 2 cells with the learned potential PET-MAD, 64 runs (161 atoms): 1,964 to 5,217 s each on 4 vCPUs (AMD EPYC, Intel Xeon).", "r²SCAN relaxation, 127 runs (161 atoms): 102 to 968 s each on 16 vCPUs (AMD EPYC, Intel Xeon).", "HSE06 single point, 4 runs (161 atoms): 380 to 702 s each on 16 vCPUs (AMD EPYC, Intel Xeon)."]}